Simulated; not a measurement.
{"formula": "Sr3LaCu4O8", "space_group": "Pmc2_1", "property": "relaxed structure and formation energy", "method": {"name": "r²SCAN", "program": "dft", "known_error": "On oxides and halides in our tests, it missed measured formation enthalpies by 0.07 eV per atom and volumes by 1% on average. Its competing phases and elements may have used any of our builds. Put on one zero, their energies agreed within 0.13 meV per atom in nine of ten, but about one magnetic run in fifty ended in another state."}, "notes": ["The hull is built from a list of measured and predicted phases of these elements, in the same method. Most of those were relaxed by a learned potential and then loosely by DFT, which in a few left the potential's cell as it was.", "In our tests the cohesive energies of 22 transition metals missed by 0.4 eV per atom on average, and a compound carries its elements' errors in proportion.", "A label such as Sr1 counts that element's sites, in the structure's order.", "The formation energy is relative to fcc Sr (ferromagnetic in r²SCAN, unlike the real metal; the moments lower that metal by about 8 meV per Sr atom), double hcp La, fcc Cu and O₂ molecules.", "Our list of phases has no other structure of this formula, so none was compared.", "The relaxed crystal is itself among the listed phases, one from the Materials Project.", "r²SCAN binds monovalent Cu in oxides too weakly against divalent Cu and the metal, by about 0.1 eV for each Cu atom in our test against measurement. So it makes Cu₂O unstable against CuO and Cu, though the real one is stable.", "Its gap is called direct or indirect in the zone of the magnetic cell, which is twice as large as the crystal's primitive cell and folds its bands.", "r²SCAN can choose the wrong magnetic order, or give one to a crystal that really has none."], "caution": "Some of these results are doubtful; see the notes after them.", "values": {"formation_energy_eV_per_atom": -2.066, "energy_above_hull_meV_per_atom": 18, "cohesive_energy_eV_per_atom": 5.04, "band_gap_eV": 0.42, "gap_is_direct": true, "least_direct_gap_eV": 0.42, "density_g_per_cm3": 5.88, "volume_Å3_per_atom": 13.83, "magnetic_order": "antiferromagnetic", "kind_of_order_is_decided_in_this_method": true, "net_moment_μB_per_formula_unit": 0.0, "dimensions_of_bonding": 3, "is_polar": true, "nearest_neighbours_Å": {"Cu–O": 1.78, "La–O": 2.52, "Sr–O": 2.57}, "neighbours": {"Sr1": "8 O (7 at 2.58 to 2.74 and 1 at 3.07 Å)", "Sr2 and Sr3": "8 O at 2.57 to 3.12 Å", "La": "8 O at 2.52 to 2.71 Å and 6 Cu (2 at 3.25, 2 at 3.30 and 2 at 3.33 Å)", "Cu1 and Cu4": "5 O (4 at 1.83 to 2.05 and 1 at 2.63 to 2.64 Å)", "Cu2": "2 O at 1.78 and 1.80 Å (178° apart)", "Cu3": "4 O (2 at 1.90, 1 at 1.92 and 1 at 1.93 Å), 6 Sr (2 at 3.21, 2 at 3.23 and 2 at 3.24 Å) and 2 La at 3.25 Å", "O1": "2 Cu at 1.87 Å (157° apart), 1 La at 2.52 Å and 3 Sr (1 at 2.63, 1 at 3.07 and 1 at 3.12 Å)", "O2": "2 Cu at 1.83 Å (174° apart), 1 La at 2.71 Å and 3 Sr (1 at 2.75, 1 at 2.81 and 1 at 2.82 Å)", "O3 and O6": "2 Cu at 1.90 to 1.99 Å (176 to 179° apart) and 4 Sr at 2.59 to 2.68 Å", "O4": "2 Cu at 1.78 and 2.64 Å and 4 Sr (2 at 2.57 and 2 at 2.58 Å)", "O5 and O8": "2 Cu at 1.92 to 2.05 Å (174 to 179° apart), 2 La at 2.55 to 2.61 Å and 2 Sr at 2.63 to 2.74 Å", "O7": "2 Cu at 1.80 and 2.63 Å, 2 La at 2.52 Å and 2 Sr at 2.68 Å"}, "shortest_distances_of_other_pairs_Å": {"Cu–Cu": 3.32, "Sr–Sr": 3.52, "Sr–La": 3.54, "La–La": 3.66}, "lowest_mixture_of_other_formulas": [{"formula": "SrCuO2", "space_group": "Cmcm", "share_of_atoms": 0.75, "formation_energy_eV_per_atom": -1.941, "structure_is_from": "the Materials Project"}, {"formula": "La2CuO4", "space_group": "I4/mmm", "share_of_atoms": 0.219, "formation_energy_eV_per_atom": -2.874, "structure_is_from": "the Materials Project"}, {"formula": "Cu", "share_of_atoms": 0.031}], "energy_above_that_mixture_meV_per_atom": 18}, "structure": {"cell": {"a": 3.662, "b": 10.944, "c": 11.042}, "sites": [["Sr", "2a", 0, 0.0055, 0], ["Sr", "2a", 0, 0.2175, 0.2708], ["Sr", "2a", 0, 0.4888, 0.0653], ["La", "2a", 0, 0.2845, 0.7937], ["Cu", "2b", 0.5, 0.035, 0.7454], ["Cu", "2b", 0.5, 0.2481, 0.531], ["Cu", "2b", 0.5, 0.2478, 0.034], ["Cu", "2b", 0.5, 0.4653, 0.3128], ["O", "2a", 0, 0.064, 0.7278], ["O", "2a", 0, 0.4693, 0.32], ["O", "2b", 0.5, 0.1061, 0.1329], ["O", "2b", 0.5, 0.1365, 0.4138], ["O", "2b", 0.5, 0.1522, 0.8872], ["O", "2b", 0.5, 0.3531, 0.1712], ["O", "2b", 0.5, 0.3566, 0.6534], ["O", "2b", 0.5, 0.387, 0.9277]], "relaxed_in": "r²SCAN", "before_relaxation": {"source": "a calculated one from the Materials Project", "space_group": "Pmc2_1", "cell": {"a": 3.667, "b": 11.058, "c": 11.144}, "sites": [["Sr", "2a", 0, 0.0063, 0], ["Sr", "2a", 0, 0.2183, 0.2715], ["Sr", "2a", 0, 0.4885, 0.0631], ["La", "2a", 0, 0.282, 0.792], ["Cu", "2b", 0.5, 0.0347, 0.7439], ["Cu", "2b", 0.5, 0.2473, 0.5327], ["Cu", "2b", 0.5, 0.2478, 0.0324], ["Cu", "2b", 0.5, 0.4619, 0.3144], ["O", "2a", 0, 0.0643, 0.7297], ["O", "2a", 0, 0.4557, 0.3323], ["O", "2b", 0.5, 0.1076, 0.1325], ["O", "2b", 0.5, 0.1348, 0.4145], ["O", "2b", 0.5, 0.1533, 0.8856], ["O", "2b", 0.5, 0.3551, 0.1691], ["O", "2b", 0.5, 0.3574, 0.6561], ["O", "2b", 0.5, 0.385, 0.9237]]}}, "notes_on_the_results": {"notes": ["DFT reaches this structure both by itself and after a learned potential has taken the relaxation's first steps. No distortion of lower symmetry was looked for, except any that an order of spins or orbitals brings, so the crystal may be unstable against one.", "Through its 8 O, Sr1 shares faces with 4 Sr, 1 La and 2 Cu, edges with 4 Cu, and corners with 6 Sr, 3 La and 2 Cu. Through its 8 O, Sr2 shares faces with 5 Sr and 2 Cu, edges with 4 Cu, and corners with 7 Sr, 2 La and 2 Cu. Through its 8 O, Sr3 shares faces with 3 Sr, 2 La and 2 Cu, edges with 4 Cu, and corners with 5 Sr, 4 La and 2 Cu. Through its 8 O, La shares faces with 3 Sr, 2 La and 2 Cu, edges with 4 Cu, and corners with 9 Sr and 2 Cu. Through its 2 to 5 O, each Cu shares faces with 0 to 4 Sr and 0 to 2 La, edges with 0 to 6 Sr and 0 to 2 La, and corners with 0 to 6 Sr, 0 to 2 La and 2 to 5 Cu (Cu–O–Cu 157 to 179°).", "Without a U, the gap in r²SCAN of a compound with moments on an open d shell can be several times too narrow."]}, "run_times": {"relaxation_and_ground_state": ["The learned potential PET-MAD, first guess at the structure, which DFT may not use (32 atoms): 13 s on 4 vCPUs (AMD EPYC).", "r²SCAN single point (32 atoms, 24 k-points, spin-polarised): 3.7 min on 4 vCPUs (AMD EPYC).", "r²SCAN single point, 7 runs (spin-polarised): from 2.2 min (64 atoms, 45 k-points, light settings) to 7.4 min (32 atoms, 81 k-points, light settings) on 16 vCPUs (AMD EPYC), summing to 31 min.", "r²SCAN relaxation, 3 runs (spin-polarised): from 46 s (32 atoms, 32 k-points, 6 steps) to 2.9 min (32 atoms, 90 k-points, 11 steps) on 16 vCPUs (AMD EPYC), summing to 5.3 min.", "r²SCAN single point, with its SCF unconverged (32 atoms, 24 k-points, spin-polarised): 10 min on 4 vCPUs (AMD EPYC).", "r²SCAN single point, 32 runs: from 19 s (32 atoms, 81 k-points, light settings) to 2.2 min (64 atoms, 120 k-points, spin-polarised) on 16 vCPUs (AMD EPYC), summing to 26 min.", "r²SCAN single point with band energies, 5 runs (64 atoms, 120 k-points, spin-polarised): from 2.2 min (bands at 6 k-points) to 4.2 min (bands at 36 k-points) on 16 vCPUs (AMD EPYC), summing to 14 min.", "Together these used 21 vCPU-hours."]}}